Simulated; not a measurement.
{"formula": "Ba4Pt3Ge", "space_group": "Pmm2", "property": "electric field gradients and quadrupole couplings", "method": {"name": "r²SCAN", "program": "dft", "known_error": "These runs use's own PAW data, which differ from the ground state's."}, "notes": ["The gradients are for atoms at rest. Vzz is the tensor's principal value of largest size. A coupling is the size of eQVzz/h, for the isotope's tabulated quadrupole moment Q (Stone, IAEA, INDC(NDS)-0833, 2021). A site's number counts its element's sites in the structure's order.", "Spin–orbit coupling is left out, which can move the gradients at and beside Pt. In our tests it moved some heavy elements' by next to nothing, and Bi's in Bi₂Se₃ by over half."], "caution": "Some of these results are doubtful; see the notes after them.", "structure": {"cell": {"a": 4.66, "b": 4.638, "c": 11.502}, "sites": [["Ba", "1a", 0, 0, 0], ["Ba", "1b", 0, 0.5, 0.4952], ["Ba", "1c", 0.5, 0, 0.7034], ["Ba", "1d", 0.5, 0.5, 0.2216], ["Pt", "1a", 0, 0, 0.2855], ["Pt", "1b", 0, 0.5, 0.813], ["Pt", "1c", 0.5, 0, 0.4264], ["Ge", "1d", 0.5, 0.5, 0.8974]], "relaxed_in": "r²SCAN", "starting_structure": "a calculated one from the Alexandria database"}, "values": {"sites": {"Ba1": {"Vzz_1e21_V_per_m2": 1.88, "asymmetry": 0.11, "isotope": "137Ba", "quadrupole_coupling_size_MHz": 10.8, "highest_NQR_line_MHz": 5.39}, "Ba2": {"Vzz_1e21_V_per_m2": -8.22, "asymmetry": 0.42, "isotope": "137Ba", "quadrupole_coupling_size_MHz": 46.9, "highest_NQR_line_MHz": 24.1}, "Ba3": {"Vzz_1e21_V_per_m2": 10.1, "asymmetry": 0.02, "isotope": "137Ba", "quadrupole_coupling_size_MHz": 57.5, "highest_NQR_line_MHz": 28.8}, "Ba4": {"Vzz_1e21_V_per_m2": -8.33, "asymmetry": 0.33, "isotope": "137Ba", "quadrupole_coupling_size_MHz": 47.5, "highest_NQR_line_MHz": 24.2}, "Pt1": {"Vzz_1e21_V_per_m2": 20.1, "asymmetry": 0.59, "Vzz_axis": "along b"}, "Pt2": {"Vzz_1e21_V_per_m2": -46.9, "asymmetry": 0.05, "Vzz_axis": "along a"}, "Pt3": {"Vzz_1e21_V_per_m2": 20.0, "asymmetry": 0.65, "Vzz_axis": "along b"}, "Ge": {"Vzz_1e21_V_per_m2": 2.0, "asymmetry": 0.73, "isotope": "73Ge", "quadrupole_coupling_size_MHz": 9.49, "highest_NQR_line_MHz": 1.51}}}, "ground_state": {"method": "r²SCAN", "program": "dft", "energy_above_hull_meV_per_atom": 79, "magnetic_order": "none"}, "notes_on_the_results": {"notes": ["By Löwdin's projections in the DFT code, Pt1's d orbitals hold 9.20 electrons, and dxy + dx²−y² − (dxz + dyz)/2 − dz² is −0.02, with z along the axis of Vzz; Pt2's d orbitals hold 9.10 electrons, and dxy + dx²−y² − (dxz + dyz)/2 − dz² is +0.19, with z along the axis of Vzz; Pt3's d orbitals hold 9.19 electrons, and dxy + dx²−y² − (dxz + dyz)/2 − dz² is −0.02, with z along the axis of Vzz. These counts move charge from anions to cations, so they compare only between sites with like neighbours, and to about 0.03 electron. A positive imbalance makes Vzz more positive, but uneven p orbitals, which aren't counted, often outweigh it.", "The gradient at Pt1, Pt2 and Pt3 is what is left of large parts that cancel.", "At Ba1, Ba2, Ba3, Ba4 and Ge, a coarser mesh of k-points may change the gradient by up to a quarter, or by 0.04 × 10²¹ V/m² where it is small.", "We haven't compared a gradient at Pt1, Pt2 and Pt3 with measurement, so the known error doesn't cover it."]}, "run_times": {"this_property": ["r²SCAN single point with electric field gradients (8 atoms, 1,560 k-points): 2.7 min on 4 vCPUs (Intel Xeon).", "r²SCAN single point with electric field gradients on a coarser k-mesh as a check (8 atoms, 720 k-points): 3.6 min on 4 vCPUs (Intel Xeon).", "r²SCAN single point (8 atoms, 384 k-points): 87 s on 4 vCPUs (Intel Xeon).", "Together these used 31 vCPU-minutes."]}}